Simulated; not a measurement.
{"formula": "Ca2AlSi3", "space_group": "Imm2", "property": "orbital make-up of the electronic states", "method": {"name": "r²SCAN, with Löwdin's projections of the states", "program": "our DFT code", "known_error": "In our tests on 61 crystals, our DFT code and VASP agreed within 0.05 eV on a centre and 1 point on a share nine times in ten, but another choice of orbitals often changes a share by 10 to 60% of itself, and typically moves a centre by 0.1 eV, or by 0.3 for an early metal's d and 0.7 for a metal's p."}, "notes": ["Our DFT code projects the states on free atoms' orbitals, made orthogonal by Löwdin's method, and our own script averages over energy, so counts and shares are approximate.", "A shell's centre is the mean energy of the middle 80% of its filled states, over all its element's atoms, and its marks are the means around their 10% and 90% points. Its count includes its share of the bonds, so a formally empty shell has one too.", "Energies are from the Fermi level, and states are counted down to −17 eV. A shell may have gaps between its marks, so its centre is a mean and needn't be a level. Weight in a distant band can pull a mark far out, and the centre too.", "Densities of states are of both spins, and are converged to about 5%, except beside narrow peaks and in dips. Those at the Fermi level are averaged over about 0.1 eV, so beside a steep edge they take in its tail.", "The rest of the states lies in shells that aren't named, such as most elements' outer s, or in no orbital, as between the atoms. Most metals' empty p shells aren't projected on, so their neighbours' counts and shares take in part of that weight.", "The empty d shell of Ca is projected on for the shares, and not for the counts.", "The d shell of Ca is wide enough to take in part of the neighbours' states, so its weight at the Fermi level can be too high."], "values": {"filled_shells": {"Al 3p": {"electrons_per_atom": 2.6, "centre_eV": -3.3, "lower_mark_eV": -8.5, "upper_mark_eV": -0.7}, "Si 3p": {"electrons_per_atom": 3.4, "centre_eV": -3.43, "lower_mark_eV": -7.4, "upper_mark_eV": -0.9}}, "states_at_the_fermi_level_per_eV_per_atom": 0.29, "mean_states_per_eV_per_atom_in_ranges_from_the_fermi_level": {"−1.5 to 0 eV": 0.38, "−0.3 to 0 eV": 0.28, "0 to 0.3 eV": 0.29, "0 to 1.5 eV": 0.37}, "shares_at_the_fermi_level_percent": {"Si 3p": 35, "Ca 3d": 30, "Al 3p": 13, "the rest": 22}, "states_at_the_fermi_level_per_eV_per_atom_of_its_element": {"Ca 3d": 0.26, "Al 3p": 0.23, "Si 3p": 0.21}}, "structure": {"cell": {"a": 4.154, "b": 4.273, "c": 14.193}, "sites": [["Ca", "2a", 0, 0, 0], ["Ca", "2b", 0, 0.5, 0.2614], ["Al", "2a", 0, 0, 0.5899], ["Si", "2a", 0, 0, 0.4208], ["Si", "2b", 0, 0.5, 0.6745], ["Si", "2b", 0, 0.5, 0.8372]], "relaxed_in": "r²SCAN", "starting_structure": "a calculated one from the Alexandria database"}, "ground_state": {"method": "r²SCAN", "program": "our DFT code", "energy_above_hull_meV_per_atom": 39, "magnetic_order": "none"}, "notes_on_the_results": {"notes": ["Within 1.5 eV of the Fermi level the density of states, per eV and atom and averaged over about 0.1 eV, is highest (0.59) at +1.15 eV. Within 1.5 eV of the Fermi level it is lowest (0.17) at +0.45 eV."]}, "run_times": {"this_property": ["Our DFT code, r²SCAN single point with density of states, 2 runs (6 atoms, 9×9×9 k-mesh, 17×17×17 k-mesh for the density of states): 27 s each on 16 vCPUs (AMD EPYC).", "Of these, the runs added for the analysis of the shells (methods run: r²SCAN) used 7.2 vCPU-minutes.", "Of these, the runs added for the analysis of the Fermi level (methods run: r²SCAN) used 7.2 vCPU-minutes.", "A calculation may also rest on runs that weren't added for it."]}}